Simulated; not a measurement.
{"formula": "BaTiO3", "space_group": "Amm2", "property": "vacancy", "of": {"defect": "Ba vacancy", "charge": 0}, "method": {"name": "r²SCAN supercell, relaxed in a fixed cell", "program": "dft", "known_error": "In 25 pure metals the vacancy's energy was 0.3 eV from the measured one on average and up to 1.1 eV off, and five vacancies other than O's in compounds with a gap were 0.2 to 1.1 eV too low; no alloy or metallic compound was checked, and of magnetic compounds only two oxides, whose O vacancies were 0.3 and 0.9 eV too high."}, "notes": ["It is in a supercell of 80 atoms that repeats every 11.3 Å.", "In the compound the chemical potential of Ba is at most its element's, and wherever it is lower, the vacancy costs less by as much.", "Only the neutral defect was calculated, though in a crystal with a gap a charged one may cost less.", "The remaining notes are on the crystal's structure and ground state.", "The gap in r²SCAN is typically 20 to 30% too narrow, by our tests."], "caution": "Some of these results are doubtful; see the notes after them.", "structure": {"cell": {"a": 3.963, "b": 5.716, "c": 5.749}, "sites": [["Ba", "2a", 0, 0, 0], ["Ti", "2b", 0.5, 0, 0.4844], ["O", "2a", 0, 0, 0.5181], ["O", "4e", 0.5, 0.243, 0.2713]], "relaxed_in": "r²SCAN", "starting_structure": "a measured one from the Crystallography Open Database"}, "values": {"formation_energy_with_its_atom_put_in_its_element_eV": 9.65, "the_same_with_no_atom_moved_eV": 10.56, "element_as": "bcc Ba (space group Im-3m)", "change_of_net_moment_muB": null}, "ground_state": {"method": "r²SCAN", "program": "dft", "energy_above_hull_meV_per_atom": 0, "magnetic_order": "none"}, "notes_on_the_results": {"notes": ["Relaxing moves the nearest atoms: 12 O by 0.04 Å outwards on average.", "It has no moment. A state with 1.7 μB lies 0.01 eV lower in this cell. It was set aside, since it lies higher once each has its estimated correction for band filling. That estimate is rough for such a vacancy, so its moment is unsure. The crystal's gap in r²SCAN is 2.66 eV, and the vacancy leaves 2.0 holes in the valence band or near it. Electrons or holes crowd the band of so small a cell, and an estimate of that, 0.22 eV, has been taken off the energy. Even so, the vacancy's energy can lie 0.5 eV from a lone one's.", "Many real oxides, nitrides and halides trap a hole on one or two anions beside a cation's vacancy, and a functional without exact exchange tends to spread it. So such a vacancy's empty levels may lie much deeper in the gap, and nothing here shows that it is a shallow acceptor.", "A learned potential (PET-OMat) gave DFT its first guess, and found no other low minimum by pushing the atoms around this vacancy. Four further starting structures for DFT had a new bond between two of the vacancy's anions. Those gave no clearly lower form. Also relaxed: the same site from a starting structure with bonded anions, 0.49 eV higher (its largest move is O's 0.68 Å and its shortest new contact is O–O at 1.49 Å); the same site from a starting structure with bonded anions, 0.52 eV higher (its largest move is O's 1.34 Å and its shortest new contact is O–O at 1.47 Å)."]}, "run_times": {"this_property": ["The learned potential PET-OMat, relaxations of a supercell with a vacancy (79 atoms, 1 defect position): 85 s on 16 vCPUs (Intel Xeon).", "r²SCAN relaxation in a fixed cell, 7 runs (8 k-points): from 22 s (79 atoms, 4 steps) to 72 s (79 atoms, 10 steps) on 16 vCPUs (AMD EPYC), summing to 5.8 min.", "r²SCAN single point, 12 runs (79 atoms): from 20 s (8 k-points) to 68 s (8 k-points, spin-polarised) on 16 vCPUs (AMD EPYC), summing to 9.2 min.", "r²SCAN single point, 2 runs (5 atoms): 5 s (128 k-points) and 7 s (256 k-points) on 4 vCPUs (AMD EPYC).", "Together these used 4.4 vCPU-hours.", "Its runs, timed or not, include those on the perfect crystal, but not any shared ones behind its element's energy."]}}